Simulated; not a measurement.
{"film": "amorphous In–Ga oxide (In:Ga = 1:2)", "defect": "two H in an oxygen vacancy", "method": "Plane-wave PAW DFT in VASP 6.6.1, with the potentials In_d, Ga_d_GW, Zn, O and H, at 450 eV, in a periodic amorphous cell of about 72 metal atoms, made self-consistent at the one k-point (¼, ¼, ¼). Each run begins with a rough one in PBEsol, which in a charged cell gives a BRMIX warning, as it starts from neutral atoms. Every run is a single point at a structure that r²SCAN relaxed in our DFT code, in a cell that a learned potential had quenched. A defect's structure is a minimum from a search about one site. It needn't be the lowest there, nor its charge the stable one. The cell has one defect for about 100 O, and a uniform background cancels any charge. Its O are matched to the perfect film's by the least movement, which also names any vacant site, and a distance from the defect is from the nearest of that site and its H. r²SCAN and LAK are meta-GGAs, and HSE06 is a screened hybrid. A shift is a core electron's binding energy, as XPS sees it, less its element's mean in the perfect cell. An initial-state shift has no hole, and is that of the depth of r²SCAN's 1s level, for the metals too. A shift with the hole comes from the cost in total energy of taking an electron from one atom's O 1s, In 3d, Ga 2p or Zn 2p shell and out of the cell, while the valence electrons relax, without spin, and the atoms and the other core electrons are held. That cost less the 1s level's depth is set against its mean over eight O, or two atoms of that metal, drawn at random from the perfect cell, and the difference is added to the initial-state shift. A defect's cell is aligned with the perfect one on the levels of the half of the atoms that lie furthest from the defect. The atoms described are any hydroxyl's O, the nearest metal to any H on metal and, where electrons are trapped, the nearby metal or pair of metals whose spheres gain most s electrons in r²SCAN. Beside an H, those must also match the metals that hold the electrons in our DFT code. If that leaves no O or no metal, the most changed one is added, which is that within 4 Å whose 1s level the defect moves most, up or down. In, Ga and Zn count as bonded to O within 2.65, 2.35 and 2.5 Å, and to H within 2.45, 2.2 and 2.25, and H to O within 1.3.", "film's_making": "The film is modelled by 8 cubic, periodic and stoichiometric cells of 180 atoms, with no surface and no hydrogen of their own. A learned potential cooled each from a melt, at 10 K/ps from 1,900 to 700 K, at no pressure. r²SCAN relaxed the cells to zero pressure, though a cube keeps a shear stress of about 1 GPa, and aged them: it put a vacancy (neutral, and +2) or a proton at each O, or a hydride beside each metal atom, relaxed, undid that and relaxed again, and kept any form that was over 0.04 eV lower with no O–O or metal–metal bond. A wider search can still find lower ones. A sputtered or ALD film isn't made so, and its structure may differ.", "known_errors": "An initial-state shift can have the wrong sign beside a defect: in our first 450 or so defects, r²SCAN's hole added 0.4 to 1.0 eV at a hydroxyl, and took 0.3 to 1.0 eV from a metal with trapped electrons, 0.2 ± 0.1 from a hydride's metal and 0.1 ± 0.2 from an O beside a vacancy. Beside a charged defect that was alone, with no free carriers, the shifts would be roughly 0.2 eV higher for each positive charge and lower for each negative one, which can be 100% of them, and that isn't added. The few drawn atoms leave the zero of the shifts with a hole unsure by about 0.04 eV, or 8% of a shift of 0.5 eV. In five defects' cells, a cutoff of 600 eV or four k-points moved r²SCAN's shifts by at most 0.01 eV, or 2% of their mean size. Between gases, such shifts were within about 5% of those of PySCF with all electrons, though each metal had only two or three gases. No larger cell was tried, and no second code has repeated a film.", "lab_check": "Against hydroxyls' measured O 1s shifts in eight crystalline hydroxides and oxyhydroxides, r²SCAN's were 14% (0.16 eV) off on average, mostly too small, which passes our bar of 25%. LAK's and HSE06's were 12% off. In amorphous InGaZnO₄, ZnGa₂O₄ and ZnAl₂O₄, seven separations of O 1s from a metal's line, less the same in that metal's own oxide, were 92% (0.23 eV) off in r²SCAN, which misses that bar, though the sources themselves scatter by 0.1 to 0.3 eV. The shifts of metal–metal bonds in GaSe and InSe had the right sign and were 33% too small, but are too few for a test. No shift at a vacancy or a hydride was checked.", "series": "XPS shifts: pairs of H in oxygen vacancies in amorphous In–Ga oxide (In:Ga = 1:2)", "cell": {"name": "cell 1, site 165", "atoms_with_no_defect": "In24 Ga48 O108", "side_Å": 13.02, "film's_density_g/cm³": 5.82}, "charge": "0", "hydrogen_is": "two H on metals", "metals_about_the_vacant_site_in_the_perfect_film": "InGa2", "atoms_within_4_Å_of_the_defect_or_described_below,_by_their_numbers_in_this_cell,_xyz_in_Å": "the vacant site: -0.28 0.54 -0.46; H 179: 0.00 0.00 0.00; H 180: -2.10 0.85 -1.32; Ga 36: -1.27 -0.55 0.69; In 19: -3.87 0.26 -1.96; In 17: -0.79 0.71 -2.82; O 100: -2.41 -1.49 -0.48; O 142: -2.73 0.71 -3.78; O 109: -2.01 3.22 -0.36; Ga 40: -3.26 2.17 0.63; O 163: 1.07 -0.88 2.26; In 1: 1.98 0.89 1.69; O 85: -4.57 1.15 -0.13; O 147: -2.23 0.87 1.54; O 102: 2.80 0.32 -0.24; O 84: -0.28 2.66 -2.54; O 156: 1.73 -2.29 -0.27; O 97: 0.39 2.30 1.74; O 129: -0.66 -1.34 -2.78; O 120: -1.58 -1.76 2.09; O 141: 1.85 0.17 -2.76; Ga 34: 2.49 -1.14 -1.62; Ga 60: -1.70 3.96 -2.13; Ga 59: -0.53 3.55 0.77; O 172: -3.78 -1.76 -2.59; O 149: -4.90 2.03 -2.78; Ga 32: -2.08 -2.44 -2.20; Ga 70: 1.81 -2.49 1.61; Ga 26: -3.70 2.21 -4.26; O 119: -2.56 3.63 -3.75; Ga 30: 0.77 -3.51 -1.36; O 76: 0.87 4.22 -0.23", "about_this_form": ["The film doesn't go back once this defect is undone, so its changes include a lasting rearrangement."], "atoms": [{"line": "O 1s of atom 129", "is": "the most changed O within 4 Å", "neighbours_(and_how_many_O_each_metal_has)": "Ga at 1.89 Å (5 O), Ga at 1.93 Å (5 O), In at 2.05 Å (4 O)", "from_the_defect_Å": 3.0, "in_the_perfect_film": "Ga at 1.95 Å (5 O), Ga at 1.99 Å (5 O), Ga at 2.07 Å (5 O), In at 2.15 Å (6 O)", "moved_from_there_Å": 0.33, "initial-state_shift_in_r²SCAN_eV": -0.71, "of_which_the_change_from_the_perfect_film_eV": -0.73, "shift_with_the_hole_eV": {"r²SCAN": -0.69, "LAK": -0.73, "HSE06": -0.72}}, {"line": "Ga 2p of atom 36", "is": "the nearest metal to an H on metal", "neighbours": "O at 1.87, 1.88 and 1.92 Å; H at 1.54 Å; nearest metal In at 2.93 Å", "from_the_defect_Å": 1.54, "in_the_perfect_film": "O at 1.84, 1.84, 1.86 and 1.87 Å; nearest metal In at 2.88 Å", "moved_from_there_Å": 0.23, "initial-state_shift_in_r²SCAN_eV": -0.23, "of_which_the_change_from_the_perfect_film_eV": -0.09, "shift_with_the_hole_eV": {"r²SCAN": -0.33, "LAK": -0.34, "HSE06": -0.38}}, {"line": "In 3d of atom 19", "is": "the nearest metal to an H on metal", "neighbours": "O at 2.12, 2.15, 2.19, 2.20 and 2.35 Å; H at 1.97 Å; nearest metal Ga at 3.02 Å", "from_the_defect_Å": 1.97, "in_the_perfect_film": "O at 2.13, 2.15, 2.16, 2.17, 2.20 and 2.31 Å; nearest metal Ga at 3.05 Å", "moved_from_there_Å": 0.16, "initial-state_shift_in_r²SCAN_eV": -0.39, "of_which_the_change_from_the_perfect_film_eV": 0.11, "shift_with_the_hole_eV": {"r²SCAN": -0.49, "LAK": -0.51, "HSE06": -0.52}}], "other_atoms_within_4_Å": {"columns": "the atom (and its neighbours), its distance from the defect in Å, its initial-state shift in r²SCAN, and the change in that from the perfect film, in eV", "rows": ["In 17 (4 O and 1 H, was 6 O) 2.00 -0.23 0.06", "O 100 (InGa2, was In2Ga) 2.50 -0.58 0.02", "O 142 (In2Ga) 2.54 -1.15 -0.33", "O 109 (Ga3) 2.55 0.49 -0.14", "Ga 40 (4 O) 2.63 0.15 -0.12", "O 163 (InGa2) 2.65 0.06 -0.06", "In 1 (5 O) 2.75 0.39 0.12", "O 85 (In2Ga) 2.76 0.04 0.06", "O 147 (Ga3) 2.81 0.29 -0.09", "O 102 (InGa2) 2.83 0.15 -0.05", "O 84 (In2Ga, was In2Ga2) 2.84 -0.25 -0.26", "O 156 (Ga3) 2.88 0.40 0.13", "O 97 (InGa2) 2.90 0.00 0.21", "O 120 (InGa2) 3.15 -0.67 -0.14", "O 141 (Ga2, was InGa2) 3.16 -0.52 -0.33", "Ga 34 (5 O) 3.18 0.23 0.04", "Ga 60 (5 O) 3.24 0.09 -0.07", "Ga 59 (4 O, was 5 O) 3.27 0.04 -0.07", "O 172 (In2Ga) 3.35 -0.55 -0.11", "O 149 (InGa2) 3.37 -0.92 -0.03", "Ga 32 (5 O) 3.41 -0.86 -0.46", "Ga 70 (5 O) 3.47 0.02 0.02", "Ga 26 (5 O) 3.61 -0.45 -0.23", "O 119 (Ga3) 3.72 -0.30 -0.14", "Ga 30 (4 O, was 5 O) 3.85 0.12 0.13", "O 76 (InGa3) 3.87 0.08 0.21"]}, "initial-state_shifts_in_r²SCAN_of_the_cell's_107_O": {"mean_change_from_the_perfect_film_of_the_17_within_4_Å_eV": -0.1, "greatest_eV": {"here": 0.74, "at_the_same_sites_in_the_perfect_film": 0.63}, "number_over_+0.8_eV": {"here": 0, "at_the_same_sites_in_the_perfect_film": 0}}, "mean_seconds_for_one_hole_on_16_vCPUs,_with_the_last_two_starting_from_r²SCAN's_orbitals": {"the start in PBEsol": 304, "r²SCAN": 479, "LAK": 565, "HSE06": 3156}, "run_times": ["r²SCAN ground state, with core levels and field gradients, in VASP, 2 runs (180 to 181 atoms): 533 to 740 s each on 16 vCPUs (AMD EPYC).", "single points with a core hole in r²SCAN, then LAK, then HSE06, in VASP, 3 runs (181 atoms): 3,618 to 5,414 s each on 16 vCPUs (AMD EPYC).", "LAK ground state, with core levels and field gradients, in VASP (181 atoms): 1,113 s on 16 vCPUs (AMD EPYC).", "HSE06 ground state, with core levels and field gradients, in VASP (181 atoms): 3,942 s on 16 vCPUs (AMD EPYC)."]}